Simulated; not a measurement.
{"formula": "NbPt4Zn3", "space_group": "P4/mmm", "property": "relaxed structure and formation energy", "method": {"name": "r²SCAN", "program": "our DFT code", "known_error": "On alloys and other crystals with few anions or none in our tests, it missed measured formation enthalpies by 0.05 eV per atom and volumes by 1.5% on average. Its competing phases and elements may have used any of our builds. Put on one zero, their energies agreed within 0.13 meV per atom in nine of ten, but about one magnetic run in fifty ended in another state."}, "notes": ["A learned potential took the relaxation's first steps, and DFT finished it. No distortion of lower symmetry was looked for, except any that an order of spins or orbitals brings, so the crystal may be unstable against one.", "The values with spin–orbit coupling rest on a further run, with no atom moved. All the others leave it out. In our tests on six compounds, our DFT code and VASP differed by 0.01 eV per atom on average in the coupling's effect on the formation energy.", "The hull is built from a list of measured and predicted phases of these elements, in the same method. Most of those were relaxed by a learned potential and then loosely by DFT, which in a few left the potential's cell as it was.", "In our tests the cohesive energies of 22 transition metals missed by 0.4 eV per atom on average, and a compound carries its elements' errors in proportion.", "The states at the Fermi level are averaged over about 0.1 eV.", "A label such as Pt1 counts that element's sites, in the structure's order.", "The formation energy is relative to bcc Nb, fcc Pt and hcp Zn.", "Our list of phases has no other structure of this formula, so none was compared."], "structure": {"cell": {"a": 2.848, "c": 14.469}, "sites": [["Nb", "1a", 0, 0, 0], ["Pt", "2h", 0.5, 0.5, 0.1359], ["Pt", "2h", 0.5, 0.5, 0.3792], ["Zn", "1b", 0, 0, 0.5], ["Zn", "2g", 0, 0, 0.2599]], "relaxed_in": "r²SCAN", "before_relaxation": {"source": "a calculated one from the Alexandria database", "space_group": "P4/mmm", "cell": {"a": 2.877, "c": 14.62}, "sites": [["Nb", "1a", 0, 0, 0], ["Pt", "2h", 0.5, 0.5, 0.1343], ["Pt", "2h", 0.5, 0.5, 0.3791], ["Zn", "1b", 0, 0, 0.5], ["Zn", "2g", 0, 0, 0.2597]]}}, "values": {"formation_energy_eV_per_atom": -0.659, "energy_above_hull_meV_per_atom": 10, "cohesive_energy_eV_per_atom": 4.85, "band_gap_eV": 0.0, "states_at_fermi_level_per_eV_per_atom": 0.29, "unenhanced_sommerfeld_coefficient_mJ_per_K2_per_mol_of_atoms": 0.69, "density_g_per_cm3": 15.13, "volume_Å3_per_atom": 14.67, "magnetic_order": "none", "formation_energy_with_spin_orbit_eV_per_atom": -0.633, "band_gap_with_spin_orbit_eV": 0.0, "states_at_fermi_level_with_spin_orbit_per_eV_per_atom": 0.3, "dimensions_of_bonding": 3, "is_polar": false, "nearest_neighbours_Å": {"Pt–Zn": 2.65, "Nb–Pt": 2.81}, "neighbours": {"Nb": "8 Pt at 2.81 Å and 4 Nb at 2.85 Å [cuboctahedron]", "Pt1": "4 Zn at 2.70 Å, 4 Nb at 2.81 Å and 4 Pt at 2.85 Å [cuboctahedron]", "Pt2": "8 Zn (4 at 2.65 and 4 at 2.67 Å) and 4 Pt at 2.85 Å [cuboctahedron]", "Zn1": "8 Pt at 2.67 Å and 4 Zn at 2.85 Å [cuboctahedron]", "Zn2": "8 Pt (4 at 2.65 and 4 at 2.70 Å) and 4 Zn at 2.85 Å [cuboctahedron]"}, "shortest_distances_of_other_pairs_Å": {"Nb–Zn": 3.76}, "lowest_mixture_of_other_formulas": [{"formula": "PtZn", "space_group": "P4/mmm", "share_of_atoms": 0.5, "formation_energy_eV_per_atom": -0.632, "structure_is_from": "the Materials Project"}, {"formula": "NbPt2Zn", "space_group": "P4/mmm", "share_of_atoms": 0.5, "formation_energy_eV_per_atom": -0.706, "structure_is_from": "OQMD"}], "energy_above_that_mixture_meV_per_atom": 10}, "notes_on_the_results": {"notes": ["The relaxed crystal is itself among the listed phases, one from Alexandria.", "No lower state came from starting with parallel or opposed spins."]}, "run_times": {"relaxation_and_ground_state": ["The learned potential PET-MAD, first guess at the structure, which DFT may not use (8 atoms): 11 s on 4 vCPUs (Intel Xeon).", "Our DFT code, r²SCAN single point, 9 runs: from 8 s (8 atoms, 288 k-points, spin-polarised, light settings) to 26 s (16 atoms, 144 k-points, spin-polarised, light settings) on 4 vCPUs (AMD EPYC), summing to 2.3 min.", "Our DFT code, r²SCAN single point (16 atoms, 144 k-points, spin-polarised, light settings): 15 s on 16 vCPUs (AMD EPYC).", "Our DFT code, r²SCAN relaxation (8 atoms, 324 k-points, 7 steps): 19 s on 4 vCPUs (AMD EPYC).", "Our DFT code, r²SCAN single point with band energies (8 atoms, 392 k-points, bands at 198 k-points): 22 s on 4 vCPUs (AMD EPYC).", "Our DFT code, r²SCAN single point with density of states (8 atoms, 162 k-points, 1,296-point k-mesh for the density of states): 14 s on 4 vCPUs (AMD EPYC).", "Our DFT code, r²SCAN+SOC single point with density of states (8 atoms, 162 k-points, 1,296-point k-mesh for the density of states): 17 s on 16 vCPUs (AMD EPYC).", "Together these used 22 vCPU-minutes."]}}